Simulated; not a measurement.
{"formula": "Sc4Mg", "space_group": "I4/m", "property": "relaxed structure and formation energy", "method": {"name": "r²SCAN", "program": "dft", "known_error": "On alloys and other crystals with few anions or none in our tests, it missed measured formation enthalpies by 0.05 eV per atom and volumes by 1.5% on average. Its competing phases and elements may have used any of our builds. Put on one zero, their energies agreed within 0.13 meV per atom in nine of ten, but about one magnetic run in fifty ended in another state."}, "notes": ["A learned potential took the relaxation's first steps, and DFT finished it. No distortion of lower symmetry was looked for, except any that an order of spins or orbitals brings, so the crystal may be unstable against one.", "The hull is built from a list of measured and predicted phases of these elements, in the same method. Most of those were relaxed by a learned potential and then loosely by DFT, which in a few left the potential's cell as it was.", "In our tests the cohesive energies of 22 transition metals missed by 0.4 eV per atom on average, and a compound carries its elements' errors in proportion.", "The states at the Fermi level are averaged over about 0.1 eV.", "The formation energy is relative to hcp Sc (ferromagnetic in r²SCAN, unlike the real metal; the moments lower that metal by about 40 meV per Sc atom) and hcp Mg.", "r²SCAN can give a metal moments that are too large, or that the real one lacks, and can choose the wrong order."], "structure": {"cell": {"a": 7.384, "c": 4.533}, "sites": [["Sc", "8h", 0.1957, 0.3946, 0], ["Mg", "2a", 0, 0, 0]], "relaxed_in": "r²SCAN", "before_relaxation": {"source": "a calculated one from the Alexandria database", "space_group": "I4/m", "cell": {"a": 7.181, "c": 4.702}, "sites": [["Sc", "8h", 0.1914, 0.3966, 0], ["Mg", "2a", 0, 0, 0]]}}, "values": {"formation_energy_eV_per_atom": 0.05, "energy_above_hull_meV_per_atom": 67, "cohesive_energy_eV_per_atom": 3.51, "band_gap_eV": 0.0, "states_at_fermi_level_per_eV_per_atom": 0.87, "unenhanced_sommerfeld_coefficient_mJ_per_K2_per_mol_of_atoms": 2.06, "density_g_per_cm3": 2.74, "volume_Å3_per_atom": 24.72, "magnetic_order": "ferromagnetic", "kind_of_order_is_decided_in_this_method": true, "net_moment_μB_per_formula_unit": 3.05, "dimensions_of_bonding": 3, "is_polar": false, "nearest_neighbours_Å": {"Sc–Sc": 3.22, "Sc–Mg": 3.25}, "neighbours": {"Sc": "9 Sc at 3.22 to 3.36 Å and 3 Mg (1 at 3.25 and 2 at 3.28 Å) [cuboctahedron]", "Mg": "12 Sc (4 at 3.25 and 8 at 3.28 Å) [cuboctahedron]"}, "lowest_mixture_of_other_formulas": [{"formula": "Sc", "share_of_atoms": 0.533}, {"formula": "Sc4Mg3", "space_group": "I4/mmm", "share_of_atoms": 0.467, "formation_energy_eV_per_atom": -0.036, "structure_is_from": "Alexandria"}], "energy_above_that_mixture_meV_per_atom": 67}, "notes_on_the_results": {"notes": ["Another structure of this formula, one from Alexandria in space group I4/mmm, lies 39 meV per atom below the crystal. That structure has a formation energy of 0.011 eV per atom and 24.6 Å³ per atom, and is listed with 5 atoms in its primitive cell. On its own mesh of k-points, that structure's gap is zero in r²SCAN."]}, "run_times": {"relaxation_and_ground_state": ["The learned potential PET-MAD, first guess at the structure, which DFT may not use (5 atoms): 13 s on 4 vCPUs (Intel Xeon).", "r²SCAN single point, 6 runs: from 5 s (5 atoms, 81 k-points, spin-polarised) to 28 s (5 atoms, 768 k-points, spin-polarised) on 4 vCPUs (Intel Xeon), summing to 89 s.", "r²SCAN single point, 7 runs (spin-polarised): from 5 s (10 atoms, 128 k-points, light settings) to 36 s (10 atoms, 384 k-points) on 16 vCPUs, summing to 2.2 min.", "r²SCAN relaxation, 3 runs (spin-polarised): from 11 s (10 atoms, 160 k-points, 5 steps) to 49 s (20 atoms, 72 k-points, 6 steps) on 16 vCPUs, summing to 72 s.", "r²SCAN single point, 2 runs (5 atoms, 256 k-points, spin-polarised, light settings): 2.5 to 2.8 min each on 4 vCPUs (Intel Xeon).", "r²SCAN single point with band energies (5 atoms, 768 k-points, bands at 282 k-points, spin-polarised): 24 s on 16 vCPUs (Intel Xeon).", "Together these used 89 vCPU-minutes."]}}